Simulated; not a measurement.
{"formula": "BiSb3Te6", "space_group": "R3m", "property": "surface energy and band edges", "of": {"face": "(0 0 0 1)", "terminations": ["Te, with Sb at 1.68 Å, Te at 3.65 Å, Sb at 5.62 Å, Te at 7.30 Å, Te at 10.27 Å and Sb at 11.95 Å beneath it as cut", "Te, with Bi at 1.76 Å beneath it as cut"]}, "method": {"name": "r²SCAN+rVV10 on a slab, with HSE06 for the band edges that are marked so", "program": "dft", "known_error": "In our tests on ten faces, ionisation energies were on average 0.4 eV off in HSE06 and 0.8 in r²SCAN, and up to 1.1 and 1.7 too low (MgO), and seven faces' affinities 0.3 and 0.4 eV off on average, and up to 0.9 and 1.2; the surface energy is untested."}, "notes": ["Layers, chains or molecules can stay where the learned potential left them, with forces under the limit, so the outer atoms' moves are unsure.", "The cut breaks no bond between nearest neighbours.", "The slab's two sides differ, so its energy and stress are their means, and any pair of numbers is in the order of the terminations.", "The slab is bare and stoichiometric. A learned potential (PET-OMat) chose its cut and starting positions, from which r²SCAN+rVV10 relaxed it, with its middle held. A reconstruction may have been missed.", "The remaining notes are on the crystal's structure and ground state.", "The ground state's two gaps alone don't show whether spin–orbit coupling has inverted the bands.", "Without spin–orbit coupling, the gap in r²SCAN+rVV10 of a compound of Pb, Bi or Po can be far wider than the real one, as it is in PbTe and Bi₂Te₃.", "With spin–orbit coupling a gap in r²SCAN+rVV10 is usually too narrow, unless the bands are inverted, so it needn't be nearer the real one than the gap without."], "caution": "Some of these results are doubtful; see the notes after them.", "values": {"mean_surface_energy_J_per_m2": 0.16, "cleavage_energy_meV_per_A2": 20.4, "ionisation_energy_eV": [4.74, 4.86], "electron_affinity_eV": [4.35, 4.48], "ionisation_energy_hse06_eV": [4.83, 4.96], "electron_affinity_hse06_eV": [4.29, 4.42], "mean_tensile_surface_stress_averaged_over_directions_N_per_m": 0.2, "outer_atoms_move_out_from_slab_middle_A": [{"Te": 0.0}, {"Te": 0.0}]}, "structure": {"cell": {"a": 4.31, "c": 62.267}, "sites": [["Bi", "3a", 0, 0, 0], ["Sb", "3a", 0, 0, 0.1034], ["Sb", "3a", 0, 0, 0.4999], ["Sb", "3a", 0, 0, 0.6017], ["Te", "3a", 0, 0, 0.1937], ["Te", "3a", 0, 0, 0.2999], ["Te", "3a", 0, 0, 0.4097], ["Te", "3a", 0, 0, 0.6949], ["Te", "3a", 0, 0, 0.8017], ["Te", "3a", 0, 0, 0.9081]], "relaxed_in": "r²SCAN+rVV10", "starting_structure": "a calculated one from the Materials Project", "slab": {"atoms": 20, "thickness_A": 41.5, "surface_cell": {"a": 4.31, "b": 4.31, "gamma": 120.0}}}, "ground_state": {"method": "r²SCAN+rVV10", "program": "dft", "energy_above_hull_meV_per_atom": 0, "magnetic_order": "none"}, "notes_on_the_results": {"notes": ["The values leave out spin–orbit coupling, which takes the crystal's gap from 0.39 to 0.07 eV, and can move both band edges. If it inverts the bands, the real face may have states that cross the gap.", "Another cut of this face gives 0.17 J/m², as the mean of its two sides."]}, "run_times": {"this_property": ["The learned potential PET-OMat, first guess at the structure, which DFT may not use (10 atoms): 8 s on 4 vCPUs (AMD EPYC).", "The learned potential PET-OMat, screening and relaxations of candidate slabs (at most 128 atoms, 14 faces): 3.0 min on 16 vCPUs (Intel Xeon).", "r²SCAN+rVV10 single point, 4 runs (20 atoms, 49 k-points, cell with vacuum): 14 to 18 s each on 16 vCPUs (AMD EPYC), summing to 64 s.", "r²SCAN+rVV10 single point, 5 runs (10 atoms): from 9 s (16 k-points, cell with vacuum) to 19 s (98 k-points) on 4 vCPUs, summing to 63 s.", "r²SCAN+rVV10 relaxation in a fixed cell, 2 runs (10 atoms, 36 k-points, cell with vacuum, 4 steps): 23 to 27 s each on 4 vCPUs (Intel Xeon).", "r²SCAN+rVV10 relaxation in a fixed cell, 2 runs (20 atoms, 36 k-points, cell with vacuum, 4 steps): 14 to 20 s each on 16 vCPUs (AMD EPYC).", "r²SCAN+rVV10 single point with band energies, 2 runs (20 atoms, 49 k-points, bands at 16 k-points, cell with vacuum): 26 to 28 s each on 16 vCPUs (AMD EPYC).", "r²SCAN+rVV10 single point with band energies, 2 runs (10 atoms, bands at 1 k-point): 9 s (49 k-points) and 10 s (64 k-points) on 4 vCPUs (AMD EPYC).", "HSE06 single point with band energies (10 atoms, 49 k-points, bands at 3 k-points): 59 s on 16 vCPUs (AMD EPYC).", "HSE06 single point, 2 runs (10 atoms, 16 k-points, cell with vacuum): 49 s each on 16 vCPUs (AMD EPYC).", "Together these used 2.3 vCPU-hours.", "These runs were for 2 cuts of its faces together."]}}